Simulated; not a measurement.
{"formula": "AlTa3(PO4)6", "space_group": "R3", "property": "Seebeck coefficient against doping and temperature", "of": {"carriers": "electrons"}, "method": {"name": "Boltzmann equation at a constant relaxation time, on r²SCAN's bands with spin–orbit coupling", "program": "The DFT code and BoltzTraP2 26.3.1", "known_error": "In our only tests with gaps over 1 eV in r²SCAN, on three oxides and TiCoSb, whose gaps reach 2.2 eV, it fell short of all 14 measured coefficients, typically by a third."}, "notes": ["BoltzTraP2 interpolated the bands from 21 k-points that symmetry leaves distinct, and misses further points near the edges by about 5 meV.", "Each mass is that of one parabolic band with as many electrons and the same conductivity or Seebeck coefficient.", "The values without an axis are for grains of all orientations side by side.", "While one sign of carrier conducts, the coefficient depends on how the relaxation time changes with energy, and not on its length. The second set of values has scattering in proportion to the density of states, which in doped crystals missed measurements by more, nearly always falling short, and sometimes had the wrong sign.", "The highest power factor is sought among the dopings of 10¹⁷ to 10²¹ per cm³ that give the coefficient the carriers' own sign, and leave the Fermi level within 0.5 eV of the gap.", "Doping only moves the Fermi level in the static crystal's bands, which is crude at 10²¹ per cm³. Phonon drag and polarons are left out, and whether the crystal can be so doped or so heated isn't calculated.", "The remaining notes are on the crystal's structure and ground state.", "In a wide-gap oxide of Ti, V, Nb, Ta, Mo or W, the gap in r²SCAN is typically 0 to 15% below the measured edge of absorption, by our tests."], "caution": "Some of these results are doubtful; see the notes after them.", "values": {"net_doping_per_cm3": [1e+18, 1e+19, 1e+20, 1e+21], "seebeck_coefficient_microvolt_per_K": {"300 K": [-705, -506, -309, -119], "600 K": [-763, -564, -366, -167], "900 K": [-789, -591, -392, -192]}, "seebeck_coefficient_with_scattering_by_density_of_states_microvolt_per_K": {"300 K": [-640, -442, -249, -85], "600 K": [-735, -537, -340, -150], "900 K": [-776, -577, -379, -183]}, "seebeck_coefficient_by_axis_microvolt_per_K": {"a": {"300 K": [-707, -509, -311, -114], "600 K": [-756, -557, -358, -157], "900 K": [-782, -583, -384, -184]}, "c": {"300 K": [-698, -499, -304, -133], "600 K": [-781, -582, -384, -191], "900 K": [-806, -608, -410, -210]}}, "conductivity_over_relaxation_time_1e18_per_ohm_m_s": {"300 K": [0.0028, 0.028, 0.28, 2.1], "600 K": [0.0016, 0.016, 0.16, 1.4], "900 K": [0.0011, 0.011, 0.11, 1.0]}, "conductivity_over_relaxation_time_by_axis_1e18_per_ohm_m_s": {"a": {"300 K": [0.0031, 0.031, 0.31, 2.4], "600 K": [0.0018, 0.018, 0.17, 1.5], "900 K": [0.0012, 0.012, 0.12, 1.0]}, "c": {"300 K": [0.0023, 0.022, 0.21, 1.5], "600 K": [0.0014, 0.014, 0.14, 1.2], "900 K": [0.001, 0.01, 0.1, 0.96]}}, "fermi_level_above_the_conduction_band_bottom_eV": {"300 K": [-0.16, -0.1, -0.04, 0.03], "600 K": [-0.38, -0.25, -0.13, 0.0], "900 K": [-0.6, -0.43, -0.25, -0.06]}, "conductivity_mass_in_electron_masses": {"300 K": [9.9, 9.9, 10, 13], "600 K": [17, 17, 18, 20], "900 K": [25, 25, 25, 28]}, "seebeck_mass_in_electron_masses": {"300 K": [5.1, 5.1, 5.1, 4.4], "600 K": [4.0, 4.0, 4.0, 3.6], "900 K": [3.3, 3.3, 3.3, 3.0]}, "highest_power_factor_over_relaxation_time_1e10_W_per_m_K2_s": {"300 K": 3.7, "600 K": 4.0, "900 K": 3.7}, "doping_at_that_power_factor_per_cm3": {"300 K": 4e+20, "600 K": 7e+20, "900 K": 9e+20}, "seebeck_coefficient_at_that_power_factor_microvolt_per_K": {"300 K": -190, "600 K": -197, "900 K": -199}, "gap_of_these_bands_eV": 4.11}, "structure": {"cell": {"a": 8.584, "c": 22.076}, "sites": [["Al", "3a", 0, 0, 0.0004], ["Ta", "3a", 0, 0, 0.2169], ["Ta", "3a", 0, 0, 0.4994], ["Ta", "3a", 0, 0, 0.7151], ["P", "9b", 0.0045, 0.7272, 0.1042], ["P", "9b", 0.0144, 0.296, 0.6083], ["O", "9b", 0.0183, 0.1975, 0.265], ["O", "9b", 0.0324, 0.2005, 0.5517], ["O", "9b", 0.0357, 0.8303, 0.7633], ["O", "9b", 0.0415, 0.844, 0.0501], ["O", "9b", 0.1641, 0.6927, 0.8294], ["O", "9b", 0.1668, 0.4674, 0.329], ["O", "9b", 0.1645, 0.6966, 0.1156], ["O", "9b", 0.1799, 0.4722, 0.6177]], "relaxed_in": "r²SCAN", "starting_structure": "a guess, made by putting other elements into another crystal's structure, and relaxing or resizing it with learned potentials"}, "ground_state": {"method": "r²SCAN", "program": "dft", "energy_above_hull_meV_per_atom": 0, "magnetic_order": "none"}, "notes_on_the_results": {"notes": ["The electrons are so heavy that they may hop rather than move in bands, which the calculation assumes.", "The bands have a gap of 4.11 eV, against a gap of 4.20 eV without spin–orbit coupling.", "Within 0.3 eV of their bottom, the conduction bands have minima at a point near k = (0, 0, 0.55) (2 valleys, in one spin–orbit branch), at the zone-boundary point k = (0, 0, 1.5) (one valley, in one spin–orbit branch, 0.02 eV higher), at Γ (one valley, 0.07 eV higher), at the zone-boundary point k = (0, 0.5, 1) (3 valleys, in one spin–orbit branch, 0.14 eV higher) and further off at other points. Here k is in the reciprocal axes of the conventional cell. Valleys with a barrier of under 15 meV between them count as one. Where the coupling parts the spins, a valley that is named for a point may lie beside it."]}, "run_times": {"this_property": ["r²SCAN+SOC single point with band energies, 2 runs (34 atoms, 25 k-points): 21 s (bands at 18 k-points) and 30 s (bands at 31 k-points) on 16 vCPUs (AMD EPYC).", "BoltzTraP2, band interpolation and Boltzmann transport (34 atoms, 46 bands, 21 irreducible k-points): 7 s on 4 vCPUs (AMD EPYC).", "BoltzTraP2, band interpolation and search for valleys (34 atoms, 46 bands, 21 irreducible k-points): 2 s on 4 vCPUs (AMD EPYC).", "Together these used 14 vCPU-minutes."]}}